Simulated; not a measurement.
{"formula": "Y2Pt2Zn15", "space_group": "R-3m", "property": "electric field gradients and quadrupole couplings", "method": {"name": "r²SCAN", "program": "dft", "known_error": "These runs use's own PAW data, which differ from the ground state's."}, "notes": ["The gradients are for atoms at rest. Vzz is the tensor's principal value of largest size. A coupling is the size of eQVzz/h, for the isotope's tabulated quadrupole moment Q (Stone, IAEA, INDC(NDS)-0833, 2021). A site's number counts its element's sites in the structure's order.", "Spin–orbit coupling is left out, which can move the gradients at and beside Pt. In our tests it moved some heavy elements' by next to nothing, and Bi's in Bi₂Se₃ by over half.", "We haven't compared a gradient at Pt with measurement, so the known error doesn't cover it."], "caution": "Some of these results are doubtful; see the notes after them.", "structure": {"cell": {"a": 8.891, "c": 12.952}, "sites": [["Y", "6c", 0, 0, 0.338], ["Pt", "6c", 0, 0, 0.1131], ["Zn", "9d", 0.5, 0, 0.5], ["Zn", "18f", 0.2864, 0, 0], ["Zn", "18h", 0.1635, 0.8365, 0.4855]], "relaxed_in": "r²SCAN", "starting_structure": "a calculated one from the Alexandria database"}, "values": {"sites": {"Y": {"Vzz_1e21_V_per_m2": -3.17, "asymmetry": 0.0}, "Pt": {"Vzz_1e21_V_per_m2": 3.82, "asymmetry": 0.0, "Vzz_axis": "along c (along its bonds to Pt and Y)"}, "Zn1": {"Vzz_1e21_V_per_m2": -4.06, "asymmetry": 0.6, "isotope": "67Zn", "quadrupole_coupling_size_MHz": 12.0, "highest_NQR_line_MHz": 3.39}, "Zn2": {"Vzz_1e21_V_per_m2": -2.58, "asymmetry": 0.22, "isotope": "67Zn", "quadrupole_coupling_size_MHz": 7.6, "highest_NQR_line_MHz": 2.26}, "Zn3": {"Vzz_1e21_V_per_m2": 2.47, "asymmetry": 0.53, "isotope": "67Zn", "quadrupole_coupling_size_MHz": 7.27, "highest_NQR_line_MHz": 2.08}}}, "ground_state": {"method": "r²SCAN", "program": "dft", "energy_above_hull_meV_per_atom": 26, "magnetic_order": "none"}, "notes_on_the_results": {"notes": ["At Pt, a coarser mesh of k-points changes the gradient by 9%.", "By Löwdin's projections in the DFT code, Pt's d orbitals hold 9.32 electrons, and dxy + dx²−y² − (dxz + dyz)/2 − dz² is 0.00, with z along the axis of Vzz. These counts move charge from anions to cations, so they compare only between sites with like neighbours, and to about 0.03 electron. A positive imbalance makes Vzz more positive, but uneven p orbitals, which aren't counted, often outweigh it.", "The gradient at Pt is what is left of large parts that cancel.", "At Y, Zn1, Zn2 and Zn3, a coarser mesh of k-points may change the gradient by up to a quarter, or by 0.04 × 10²¹ V/m² where it is small."]}, "run_times": {"this_property": ["r²SCAN single point with electric field gradients (19 atoms, 686 k-points): 76 s on 4 vCPUs (Intel Xeon).", "r²SCAN single point with electric field gradients on a coarser k-mesh as a check (19 atoms, 400 k-points): 80 s on 4 vCPUs (Intel Xeon).", "r²SCAN single point (19 atoms, 400 k-points): 47 s on 16 vCPUs (Intel Xeon).", "Together these used 23 vCPU-minutes."]}}